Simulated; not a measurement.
{"property": "migration barrier of a dopant or an impurity", "host": "HfO2", "host_structure": "polar orthorhombic", "guest": "K", "defect": "interstitial K", "charge": 1, "unpaired_electrons": 0, "choice_of_charge": "Only this charge was tried. It needn't be the stable one at a given Fermi level.", "definition": "The highest point of the lowest path that was found on which the guest can travel without end in at least one direction, counted from the defect's lowest form (a form is a relaxed local minimum), at a fixed charge and spin. As for diffusion in equilibrium, the path needn't pass through that form, though a guest that starts there has to get out of it first. The guest may take a host atom's site while that atom stays beside it (within 3.3 Å for the lowest form, unless the path has a lower one, and about 4.7 Å on the way, or 0.3 Å more in the larger cell). It leaves out the energy to form the defect, and any trapping at others.", "method": "Plane-wave PAW DFT in our DFT code, on the host's r²SCAN lattice, with the supercell fixed and all atoms free. Forms were relaxed from many starts and joined by climbing-image elastic bands, in r²SCAN at 420 eV, in 96 sites with one mean-value k-point. The search then went on from its low forms and hops in 288 sites with the Γ point. In all it took 185 relaxations and 126 bands in r²SCAN. r²SCAN's barrier is from single points on the deciding structures, at 520 eV with one mean-value k-point. HSE06's adds to each of those the change from r²SCAN to HSE06 in the 96-site cell, where both relaxed the forms and the bands. HSE06 had no search of its own. The barrier has no spin polarisation. Single points at 420 eV, with the searches' k-points, then tested the lowest form and the highest saddle against r²SCAN's triplet and, if that lay under 2.5 eV above, against a start with opposite spins. Warnings about magnetism can come from those. A charged cell has a uniform background, and no correction, which would nearly cancel in a barrier. There is no zero-point, thermal, spin–orbit or added dispersion term.", "known_errors": "Against measured barriers of interstitials, r²SCAN missed 13 in covalent semiconductors, mostly silicon, by 0.11 eV on average (at worst 0.75 too low); 5 of H, Li and He in TiO₂, SnO₂ and In₂O₃ by 0.42 eV on average (at worst 1.15 too low); and 10 loosely measured ones, most in nitrides, by 0.43 eV on average (at worst 1.15 too low). HSE06 did about as well. None was of a halogen or in HfO₂, ZrO₂ or Al₂O₃, and a measured barrier can include trapping or be along a harder direction. The search can miss a lower form or path. A second one, with other random starts and twice the effort, moved 3 of 97 barriers by over 0.1 eV. VASP, on the same structures, came within 0.02 eV of 18 r²SCAN barriers of closed-shell defects in hosts with a gap, on average, and 0.11 at worst.", "migration_barrier_eV": {"r2SCAN": 1.64, "HSE06": 1.61}, "r2SCAN_barrier_is_for_travel": "along [1 0 0]", "directions": {"about": "These are r²SCAN's as relaxed, and those by extent count from form A. Directions and planes are in the conventional cell, and stand for their equivalents, which together may span more dimensions than one path does. All but the lowest had a lighter search, and so are upper bounds.", "r2SCAN_barriers_by_extent_of_travel_eV": {"along [1 0 0]": 1.64, "within the (0 1 0) plane": 1.75, "in all three dimensions": 2.47}}, "path": {"about": "Structures and energies here are r²SCAN's as relaxed, before the final single points, and energies count from form A. A letter stands for all of a form's copies by symmetry, and a hop may be taken either way. Up to five of the lowest forms are listed, with those on the path. Other atoms than those named may lie well off their sites.", "forms": {"A": {"r2SCAN_energy_eV": 0.0, "is": "K between the sites. Nearest to the guest are 4 O at 2.27 to 2.37 Å, 3 Hf at 2.50 to 2.66 Å and 4 O at 2.63 to 2.77 Å."}, "B": {"r2SCAN_energy_eV": 0.08, "is": "K between the sites. Nearest to the guest are 8 O at 2.21 to 2.62 Å and 2 Hf at 2.59 to 2.68 Å."}, "C": {"r2SCAN_energy_eV": 0.16, "is": "K between the sites. Nearest to the guest are 8 O at 2.24 to 2.65 Å and at least 4 Hf at 2.69 to 2.76 Å."}, "D": {"r2SCAN_energy_eV": 0.75, "is": "K between the sites, with a displaced O atom 2.3 Å from it. Nearest to the guest are 8 O at 2.31 to 2.57 Å and 3 Hf at 2.60 to 2.72 Å."}, "E": {"r2SCAN_energy_eV": 0.91, "is": "K 0.8 Å from a site of Hf, with a displaced Hf atom 2.5 Å from it. Nearest to the guest are 6 O at 2.26 to 2.59 Å and 1 Hf at 2.55 Å."}}, "hops": [{"hop": 1, "between": ["C", "A"], "largest_moves": "K by 2.8 Å and O by 1.0 Å", "r2SCAN_energies_along_it_eV": [0.16, 0.36, 0.8, 1.42, 1.64, 1.34, 0.83, 0.27, 0.0], "is_the_highest": true}, {"hop": 2, "between": ["C", "B"], "largest_moves": "Hf by 0.4 Å", "r2SCAN_energies_along_it_eV": [0.16, 0.17, 0.15, 0.11, 0.08]}, {"hop": 3, "between": ["B", "A"], "largest_moves": "O by 0.8 Å and K by 0.8 Å", "r2SCAN_energies_along_it_eV": [0.08, 0.11, 0.14, 0.08, 0.0]}], "a_sequence_of_hops_that_repeats": [1, 2, 3], "at_the_highest_saddle": "Nearest to the guest are 6 O at 2.25 to 2.65 Å and 3 Hf at 2.47 to 2.80 Å."}, "r2SCAN_as_relaxed_by_sites_in_the_supercell_eV": {"96": 1.67, "288": 1.64, "96, for the larger cell's form and saddle": 1.67}, "structures": {"about": "The cells are the host's r²SCAN ones. The atoms are those within 4.5 Å of the guest, in Å from it, as r²SCAN relaxed them. The saddle needn't lie beside the lowest form.", "space_group": "Pca2_1 (29)", "conventional_cell_ang": [[5.246, 0.0, 0.0], [0.0, 5.03, 0.0], [0.0, 0.0, 5.059]], "supercell_ang": [[10.493, 0.0, 10.118], [10.493, 0.0, -10.118], [0.0, 15.091, -10.118]], "lowest_form": ["K 0.00 0.00 0.00", "O -1.14 -1.95 0.24", "O 1.39 0.56 -1.75", "O -1.31 1.10 -1.61", "O 0.04 1.24 2.02", "Hf 1.03 -0.56 2.20", "O 1.70 -1.95 0.52", "Hf 0.50 2.34 -1.15", "Hf -2.38 -0.71 -0.94", "O 2.45 0.41 0.96", "O -0.63 -1.56 -2.11", "O -2.59 0.36 0.94", "Hf 0.38 -3.04 -0.80", "Hf 3.06 -0.63 -0.84", "Hf -1.89 2.06 1.80", "O -0.79 3.23 0.34", "O -0.57 -1.60 2.90", "O 1.97 -1.95 -2.07", "O 1.80 3.02 0.31", "Hf 0.76 -0.62 -3.42", "Hf -1.92 -3.05 1.72", "O -3.61 -1.92 0.37", "O -0.12 -4.04 0.99", "O 1.39 0.28 3.97", "O -0.66 3.55 -2.24", "O -0.12 1.08 -4.13", "O 2.16 -1.98 3.11", "O -1.54 1.19 3.83", "Hf 3.40 2.09 1.63", "O -4.00 0.36 -1.62", "O 3.92 1.06 -1.58", "O 2.03 3.15 -2.24", "Hf -1.88 2.04 -3.43", "O -3.30 -2.07 -2.16"], "highest_saddle": ["K 0.00 0.00 0.00", "O -0.58 0.05 2.18", "O 0.68 -0.52 -2.11", "O 1.97 -0.79 0.98", "O -0.25 2.41 0.27", "Hf -1.67 1.45 -1.09", "O -2.00 -0.49 -1.49", "O 0.04 -2.60 0.51", "Hf 1.54 -1.95 -0.93", "Hf 1.42 0.68 2.31", "Hf -1.59 -1.74 1.99", "O -0.23 2.23 -2.23", "O 2.60 1.90 0.55", "O -3.15 -0.65 1.08", "O -2.76 1.99 0.46", "O -0.17 -2.85 -2.04", "Hf 1.38 3.27 -0.74", "O 3.22 -0.81 -1.50", "O 2.38 1.89 -2.02", "Hf 1.10 0.93 -3.45", "O 0.04 2.38 2.95", "Hf -1.39 -1.61 -3.26", "Hf -1.50 3.29 1.74", "O -2.59 -3.06 0.54", "O -0.10 -2.68 3.11", "O 2.68 -3.16 0.46", "Hf 4.00 0.95 -0.77", "Hf -3.79 -1.66 -0.73", "O -0.67 0.02 -4.21", "O 0.79 0.13 4.20", "Hf -1.22 -4.06 -0.73", "O -3.04 2.21 -2.22", "Hf 3.73 -1.76 1.70", "O -2.72 1.94 2.97", "Hf -1.16 0.94 4.21", "O -2.08 -0.85 3.88", "O -2.75 -2.94 -1.99"]}, "warnings_in_any_run_including_those_set_aside": {"cutoff_below_recommended": "The cutoff of 420 eV is below the recommended 500 eV.", "changed_orbitals": "An atom's p, d or f electrons moved to other orbitals or atoms between two SCF runs.", "neb_end_point": "The last end point is at least 0.075 eV higher than another geometry on the same side of the energy maximum, so the barrier from this end point is underestimated.", "barrier_in_doubt": "The path is highest at an end point, so it has no barrier, to the accuracy of force_tolerance."}, "run_times": ["a first look at one charge, with several r²SCAN relaxations side by side, in our DFT code (97 atoms): 295 s on 16 vCPUs (AMD EPYC).", "a stretch of the search, which is many r²SCAN relaxations and elastic bands, in our DFT code, 7 runs (97 to 289 atoms): 2,798 to 6,994 s each on 16 vCPUs (AMD EPYC).", "r²SCAN single point, in our DFT code, 2 runs (97 atoms): 34 to 40 s each on 16 vCPUs (AMD EPYC).", "r²SCAN single point, at the higher cutoff and on the finer mesh, in our DFT code, 6 runs (289 atoms): 178 to 270 s each on 16 vCPUs (AMD EPYC).", "relaxations in r²SCAN and then in HSE06, in our DFT code, 3 runs (97 atoms): 132 to 152 s each on 16 vCPUs (AMD EPYC).", "elastic bands in r²SCAN and then in HSE06, with their ends' relaxations, in our DFT code, 3 runs (97 atoms): 734 to 988 s each on 16 vCPUs (AMD EPYC).", "HSE06 single point, in our DFT code (97 atoms): 112 s on 16 vCPUs (AMD EPYC).", "r²SCAN single points that test a closed shell against spin-polarised states, in our DFT code, 3 runs (97 to 289 atoms): 94 to 568 s each on 16 vCPUs (AMD EPYC)."]}